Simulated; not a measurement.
{"material": "amorphous Al₉₄Nb₆ oxide", "family": "amorphous high-κ oxides", "design": {"base": "Al", "second": "Nb", "second_percent": 6, "third": null, "third_percent": 0, "fourth": null, "fourth_percent": 0, "nitrogen": 0}, "nominal_atomic_percent": {"Al": 36.72, "Nb": 2.34, "O": 60.94}, "method": "The learned potential PET-MAD-S 1.6 cooled 6 melts of about 101 atoms (starting temperature 2900 to 3400 K) at 64 to 220 K/ps, with its pressure corrected to DFT's, to 45% of their starting temperature, and then to 300 K in a few ps. r²SCAN+rVV10 then relaxed each glass's atoms and volume at 0 K. Springs kept the hot anions from pairing. So fast a quench leaves more disorder than a real glass has, and the composition may really crystallise or unmix. VASP then calculated the cells in r²SCAN+rVV10 at one k-point, without spin. A cell counts as relaxed if no force is over 0.15 eV/Å. A learned potential proposes how the ions follow a strain or a field, and directions in which it slides are pinned. That can leave one cell's modulus a fifth too high. The moduli are Voigt's averages, an upper bound. Neighbours are counted within 1.32 times the cation's usual distance to its three nearest anions, and their means are over the cations. The mean bond length averages each kind of bond's median. The formation energy is from the elements' crystals and molecules, whose runs had their own cutoff and k-meshes, with no correction. The electrons' responses are plain r²SCAN's. The spectrum is of independent electrons on a finer mesh, with the empty bands raised by HSE06's shift. Tauc's line is fitted where α is 30,000 to 200,000 per cm, and no gap is given where it ends well below the cells' lowest transitions. The index is at 633 nm, from ε∞ in a finite field, with that spectrum's dispersion.", "check_against_measurements": {"summary": "Against measurements on dense films and bulk glasses of oxides and oxynitrides, this method's mean error, and its root-mean-square error in a change, were: density 1% low and 5% (45 cases); Young's modulus 18% low and 21% (29 cases); index 1% high and 3% (34 cases); dielectric constant κ 3% low and 37% (76 cases); Tauc gap 13% low and 23% (31 cases, and 1 with no value). Over amorphous materials of all sorts, they were 1% high and 2% for 50 bond lengths, and 1% high and 13% for 53 coordination numbers. No formation energy or thermal conductivity was compared.", "properties": {"density": {"bar": "met", "least_change_taken_as_resolved": "12%"}, "Young's modulus": {"bar": "missed, with an error in a change of 21% (23% among films), against a bar of 11% and 64% for predicting no change", "least_change_taken_as_resolved": "26%"}, "refractive index": {"bar": "missed, with an error in a change of 4.1% among films, against a bar of 3.5% and 19% for predicting no change", "least_change_taken_as_resolved": "7%"}, "dielectric constant κ": {"bar": "missed, with an error in a change of 37% (45% among films), against a bar of 15% and 90% for predicting no change", "least_change_taken_as_resolved": "57%"}, "Tauc gap": {"bar": "missed, with an error in a change of 23%, against a bar of 9% and 39% for predicting no change", "least_change_taken_as_resolved": "26%"}, "mean bond length": {"bar": "missed, with an error in a change of 2.7% among films, against a bar of 2% and 22% for predicting no change", "least_change_taken_as_resolved": "4%"}, "mean coordination number": {"bar": "missed, with an error in a change of 13% (15% among films), against a bar of 10% and 69% for predicting no change", "least_change_taken_as_resolved": "17%"}}}, "density_g_per_cm3": {"mean": 3.337, "standard_error": 0.04, "cells": 6}, "youngs_modulus_gpa": {"mean": 158.842, "standard_error": 2.305, "cells": 6}, "refractive_index": {"mean": 1.718, "standard_error": 0.01, "cells": 4}, "static_dielectric_constant": {"mean": 8.957, "standard_error": 0.257, "cells": 4}, "tauc_gap_ev": {"mean": 4.437, "standard_error": 0.167, "cells": 4}, "mean_coordination": {"mean": 4.695, "standard_error": 0.049, "cells": 6}, "mean_bond_length_angstrom": {"mean": 1.826, "standard_error": 0.002, "cells": 6}, "formation_energy_ev_per_atom": {"mean": -3.19, "standard_error": 0.007, "cells": 6}, "reuss_lower_bound_on_youngs_modulus_gpa": 144.342, "neighbours": {"Al": {"O": {"number": 4.64, "median_distance_angstrom": 1.813}}, "Nb": {"O": {"number": 5.571, "median_distance_angstrom": 1.994}}, "O": {"Al": {"number": 2.799, "median_distance_angstrom": 1.813}, "Nb": {"number": 0.212, "median_distance_angstrom": 1.994}}}, "spectrum": {"note": "Near and below the gap it includes the defect states that so fast a quench leaves.", "photon_energy_ev": [3.4, 3.9, 4.4, 4.9, 5.4, 5.9, 6.4, 6.9, 7.4], "epsilon_2": [0.0, 0.0, 0.006, 0.066, 0.158, 0.425, 0.577, 0.867, 1.051]}, "notes_on_the_results": {"remarks": ["1 of the 6 melts showed Bragg peaks at first, and ended amorphous only when cooled again, faster.", "HSE06's highest filled and lowest empty levels at Γ, which may be a defect's, lie 4.38, 4.46, 4.78, 4.72 eV apart in the cells. It puts the six levels on each side of the gap 1.20 eV further apart, on average, than r²SCAN does.", "Tauc's line is fitted to the cells' mean r²SCAN spectrum of independent electrons, raised by that much, where α is 30,000 to 200,000 cm⁻¹. α first reaches 10,000 cm⁻¹ at 5.10 eV and 100,000 cm⁻¹ at 6.45 eV.", "The cells' own indices are 1.711, 1.746, 1.713, 1.701, and those cells' mean density is 3.314 g/cm³."]}, "run_times": ["melt and quench on the learned potential PET-MAD-S 1.6 (with VASP's single points, to correct its pressure), 6 runs (97 to 103 atoms): 5,702 to 8,240 s each on 4 vCPUs (AMD EPYC).", "r²SCAN+rVV10 relaxation in VASP, 6 runs (97 to 103 atoms): 170 to 728 s each on 16 vCPUs (AMD EPYC, Intel Xeon).", "r²SCAN response to a field in VASP, 4 runs (97 to 103 atoms): 521 to 1,518 s each on 16 vCPUs (AMD EPYC, Intel Xeon).", "r²SCAN+rVV10 force constants in VASP, 4 runs (97 to 103 atoms): 473 to 520 s each on 16 vCPUs (AMD EPYC, Intel Xeon).", "r²SCAN+rVV10 elastic constants in VASP, 6 runs (97 to 103 atoms): 620 to 890 s each on 16 vCPUs (AMD EPYC, Intel Xeon).", "HSE06 levels in VASP, 4 runs (97 to 103 atoms): 73 to 123 s each on 16 vCPUs (AMD EPYC, Intel Xeon).", "r²SCAN optical spectrum in VASP, 4 runs (97 to 103 atoms): 399 to 665 s each on 16 vCPUs (AMD EPYC, Intel Xeon)."]}